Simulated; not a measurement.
{"formula": "VFe2Ni9", "space_group": "P4/mmm", "property": "magnetic ground state among collinear orders", "method": {"name": "r²SCAN", "program": "dft", "known_error": "On metals of V to Ni other than oxides and halides in our tests, it told rightly whether a magnet has a net moment or is an antiferromagnet in 82 of 96, made strong magnets' net moments 14% too large on average, and gave moments to 13 of 22 that have no magnetic order. Its competing phases and elements may have used any of our builds. Put on one zero, their energies agreed within 0.13 meV per atom in nine of ten, but about one magnetic run in fifty ended in another state."}, "notes": ["The moments are spins alone, and a site's is that within a sphere whose radius is about 0.4 of its atom's shortest bond.", "A label such as Ni2 counts that element's sites, in the structure's order.", "r²SCAN puts the magnetic metals Cr, Fe and Co too low in energy beside many of their compounds, so one that has been made can seem unstable, most of all where that element is among its competing phases.", "Plain r²SCAN's moments in the antiferromagnetic metals that we tested were about right where the measured ones are large, but 1 to 2 μB too high where those are about 2 μB or less. Plain r²SCAN also gives moments, small or large, to many metals that have no magnetic order."], "caution": "Some of these results are doubtful; see the notes after them.", "values": {"magnetic_order": "antiferromagnetic", "kind_of_order_is_decided_in_this_method": false, "net_moment_μB_per_formula_unit": 0.0, "site_moments_μB": {"Fe": [3.25, -3.25], "Ni2": [0.78, -0.78], "Ni3": [0.75, -0.75], "Ni4": [0.49, -0.49]}, "list_of_orders": [{"order": "the ground state's order (spins opposed in none of the Fe–Fe pairs at 3.49 Å, none at 3.51 Å and all at 7.08 Å)", "energy_meV_per_magnetic_atom": -2.7}, {"order": "parallel spins", "energy_meV_per_magnetic_atom": 0}, {"order": "spins opposed in all of the Fe–Fe pairs at 3.49 Å, none at 3.51 Å and all at 7.08 Å", "energy_meV_per_magnetic_atom": 58}, {"order": "spins opposed in all of the Fe–Fe pairs at 3.49 Å, none at 3.51 Å and none at 7.08 Å", "energy_meV_per_magnetic_atom": 59}]}, "structure": {"cell": {"a": 3.514, "c": 10.557}, "sites": [["V", "1a", 0, 0, 0], ["Fe", "2g", 0, 0, 0.3351], ["Ni", "1c", 0.5, 0.5, 0], ["Ni", "2e", 0, 0.5, 0.5], ["Ni", "2h", 0.5, 0.5, 0.333], ["Ni", "4i", 0, 0.5, 0.1656]], "relaxed_in": "r²SCAN", "starting_structure": "a calculated one from the Alexandria database"}, "ground_state": {"method": "r²SCAN", "program": "dft", "energy_above_hull_meV_per_atom": 19}, "notes_on_the_results": {"notes": ["By their coarse meshes of k-points, the list's energies can be several meV off.", "The magnetic order is undecided, since the lowest states are too close to rank with confidence. One of them has a net moment of 10.9 μB per formula unit, and the values are for another. Spins are parallel out to 6.58 Å, and opposed in 1/5 of the Ni3–Ni3 pairs at 7.03 Å and in all of the Fe–Fe pairs at 7.08 Å. That leaves out the Ni atoms with smaller moments. The spins form (001) layers 1.8 to 7.1 Å apart, three up and three down.", "This is the lowest state found from 14 collinear starts. The list's distances and energies, per magnetic atom, are from rougher runs with fewer k-points, on the structure relaxed from parallel spins. With the two compared states relaxed and with the full k-points, this state lies 2.8 meV per magnetic atom below parallel spins. The list leaves out further states, from +84 up. The atoms that count as magnetic here are all of the Fe and 4/9 of the Ni."]}}